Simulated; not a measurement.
{"formula": "Zr3N4", "space_group": "I-43d", "property": "self-trapping of a carrier as a small polaron", "of": {"carrier": "hole"}, "method": {"name": "r²SCAN supercell at one k-point, searched from several distortions in PBEsol, with the carrier's self-interaction avoided by taking its energy from an orbital of the distorted, neutral cell and its forces from a run with a twentieth of it", "program": "VASP 6.6.1, with our DFT code for the permittivities", "known_error": "In 34 cases in oxides and halides, of which only three were free holes, it agreed with measurement on whether a carrier traps itself."}, "notes": ["A starting distortion around a single atom was calculated for N, and for no other element.", "The remaining notes are on the crystal's structure and ground state.", "The measured crystal that matches it was made under high pressure, and may be only metastable at normal pressure.", "A real form can lie above another if it is made at high pressure or temperature. DFT can also misrank two forms, as r²SCAN puts rutile above anatase, and hcp Co above bcc."], "caution": "The crystal's structure or ground state is in some doubt; see the notes after the results.", "structure": {"cell": {"a": 6.776}, "sites": [["Zr", "12a", 0.375, 0, 0.25], ["N", "16c", 0.0647, 0.0647, 0.0647]], "relaxed_in": "r²SCAN", "starting_structure": "a measured one from the Crystallography Open Database"}, "values": {"trapping_energy_eV": 0.0}, "ground_state": {"method": "r²SCAN", "program": "our DFT code", "energy_above_hull_meV_per_atom": 61, "magnetic_order": "none"}, "notes_on_the_results": {"notes": ["The supercell has 56 atoms, and its images lie 9.6 Å apart. In that cell, at one mean-value k-point, away from Γ, VASP relaxed one starting distortion with PBEsol, in which it never bound the hole, and then that one with r²SCAN. In r²SCAN, at that k-point, the undistorted cell's highest filled orbital is 89% on N and 11% on Zr, counting only what lies within spheres about the atoms.", "No self-trapped hole was found. From the likeliest starting structure it spread too far to count as localised in both functionals, even when the forces that it exerts on the atoms were artificially increased. So the trapping energy is given as 0. A large polaron, wider than the cell, isn't ruled out.", "The remaining notes are on the crystal's structure and ground state.", "The crystal lies 61 meV per atom above another structure of this formula, one from the Materials Project in space group Pnma.", "At its size, the gap in r²SCAN is typically 20 to 40% too narrow, by our tests, and can be under half the real one."]}, "run_times": {"this_property": ["Our DFT code, r²SCAN single point (14 atoms, 4×4×4 k-mesh): 8 s on 4 vCPUs (AMD EPYC).", "Our DFT code, r²SCAN DFPT Γ-point phonons, permittivity and Born charges with their ground state (14 atoms, 6×6×6 k-mesh, further k-points of its own for the field's response): 42 s on 16 vCPUs (AMD EPYC)."]}}